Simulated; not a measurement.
{"formula": "Cs2Cr2UO9(NO3)2", "space_group": "P-1", "property": "band gap", "method": {"name": "HSE06, without phonons or spin–orbit coupling, but for the values that name the coupling", "program": "dft", "known_error": ""}, "notes": ["HSE06's band edges were sought on its k-mesh, at points where the ground state's bands lie at or near their edges, and where its own levels pointed to a narrower gap. So a place that symmetry doesn't fix is usually taken from those bands, and is only rough.", "The change that spin–orbit coupling makes to the gap is from HSE06 made self-consistent with it.", "HSE06's band edges weren't searched for again with the coupling, so its gap with that may really be narrower.", "Coordinates of k are in the reciprocal axes of the conventional cell."], "caution": "The crystal's structure or ground state is in some doubt; see the notes after the results.", "structure": {"cell": {"a": 8.227, "b": 8.381, "c": 11.883, "alpha": 71.27, "beta": 88.65, "gamma": 79.13}, "sites": [["Cs", "2i", 0.1891, 0.3584, 0.3947], ["Cs", "2i", 0.2285, 0.0952, 0.0663], ["Cr", "2i", 0.3188, 0.8098, 0.4518], ["Cr", "2i", 0.4906, 0.6757, 0.2564], ["U", "2i", 0.2793, 0.7685, 0.7726], ["N", "2i", 0.1429, 0.1407, 0.7271], ["N", "2i", 0.1854, 0.5626, 0.0104], ["O", "2i", 0.0835, 0.7529, 0.7221], ["O", "2i", 0.0929, 0.2924, 0.7084], ["O", "2i", 0.1248, 0.027, 0.8256], ["O", "2i", 0.1309, 0.4779, 0.1013], ["O", "2i", 0.1532, 0.7259, 0.9738], ["O", "2i", 0.1728, 0.7045, 0.4732], ["O", "2i", 0.2198, 0.0816, 0.6506], ["O", "2i", 0.2605, 0.9933, 0.3545], ["O", "2i", 0.2758, 0.4945, 0.9437], ["O", "2i", 0.3029, 0.6935, 0.2174], ["O", "2i", 0.3764, 0.8315, 0.5773], ["O", "2i", 0.4046, 0.5146, 0.7358], ["O", "2i", 0.4344, 0.1738, 0.8358], ["O", "2i", 0.4711, 0.7867, 0.8284], ["O", "2i", 0.4917, 0.6958, 0.4]], "relaxed_in": "r²SCAN", "starting_structure": "a measured one from the Crystallography Open Database"}, "values": {"band_gap_eV": 3.96, "gap_type": "direct", "valence_top_at": "near k = (0.27, 0.07, −0.2)", "conduction_bottom_at": "near k = (0.27, 0.07, −0.2)", "least_direct_gap_eV": 3.96, "band_gap_with_spin_orbit_eV": 3.93, "least_direct_gap_with_spin_orbit_eV": 3.93}, "ground_state": {"method": "r²SCAN", "program": "dft", "energy_above_hull_meV_per_atom": 0, "band_gap_eV": 2.6, "band_gap_with_spin_orbit_eV": 2.48, "magnetic_order": "none"}, "notes_on_the_results": {"notes": ["The valence bands are as high at the zone-boundary point k = (0.5, 0.5, 0), to within 0.01 eV.", "The conduction bands are as low at the zone-boundary point k = (0.5, 0, −0.5), to within 0.01 eV.", "A uranyl group also absorbs light from about 2.5 eV (Skrodzki et al., 2018, Sci. Rep. 8, 11629), by an excitation within the group, which a band gap leaves out.", "The remaining notes are on the crystal's structure and ground state.", "The ground state's band edges weren't searched for again with spin–orbit coupling, so its gap with that may be too wide."]}, "run_times": {"this_property": ["HSE06 single point with band energies, 2 runs (44 atoms): 4.6 min (8 k-points, bands at 3 k-points) and 9.5 min (12 k-points, bands at 8 k-points) on 32 vCPUs (AMD EPYC).", "HSE06+SOC single point with band energies (44 atoms, 8 k-points, bands at 3 k-points): 40 min on 32 vCPUs (Intel Xeon).", "Together these used 29 vCPU-hours."]}}